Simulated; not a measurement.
{"formula": "SnCl4·5H2O", "space_group": "C2/c", "property": "effective masses", "method": {"name": "r²SCAN+rVV10 without spin–orbit coupling or phonons, as the bare bands' conductivity masses, averaged over each edge's carriers at 300 K", "program": "The DFT code and BoltzTraP2 26.3.1"}, "notes": ["A carrier's mass is the harmonic mean over directions.", "The distance to the next band is the least at one k-point, among the states within 0.1 eV of the edge.", "Coordinates of k are in the reciprocal axes of the conventional cell.", "The remaining notes are on the crystal's structure and ground state.", "In a crystal of molecules, the gap in r²SCAN+rVV10 was typically 35 to 45% narrower than by G₀W₀ in our tests."], "caution": "Some of these results are doubtful; see the notes after them.", "structure": {"cell": {"a": 12.274, "b": 9.69, "c": 8.51, "beta": 105.08}, "sites": [["Sn", "4e", 0, 0.2407, 0.25], ["O", "4e", 0, 0.6858, 0.25], ["O", "8f", 0.0795, 0.0725, 0.3917], ["O", "8f", 0.1434, 0.1145, 0.7094], ["H", "8f", 0.0301, 0.3749, 0.8417], ["H", "8f", 0.0964, 0.1948, 0.7221], ["H", "8f", 0.1125, 0.0805, 0.5118], ["H", "8f", 0.116, 0.002, 0.3366], ["H", "8f", 0.2207, 0.1475, 0.747], ["Cl", "8f", 0.115, 0.4023, 0.437], ["Cl", "8f", 0.14, 0.2243, 0.0969]], "relaxed_in": "r²SCAN+rVV10", "starting_structure": "a measured one from the Crystallography Open Database"}, "values": {"electron_mass_mₑ": 0.85, "electron_masses_by_direction_mₑ": {"at 6° from [10−1]": 0.53, "along b": 1.2, "at 23° from the normal to the ab plane": 1.2}, "electron_density_of_states_mass_mₑ": 0.87, "effective_density_of_conduction_states_at_300_K_per_cm3": 2e+19, "conduction_bottom_at": "Γ", "distance_to_the_next_conduction_band_eV": 0.52, "hole_mass_mₑ": 14, "hole_masses_by_direction_mₑ": {"at 9° from [10−1]": 9.2, "along b": 15, "at 12° from [101]": 28}, "hole_density_of_states_mass_mₑ": 16, "effective_density_of_valence_states_at_300_K_per_cm3": 1.6e+21, "valence_top_at": "near k = (0.41, 0, −0.57)", "distance_to_the_next_valence_band_eV": 0.0}, "ground_state": {"method": "r²SCAN+rVV10", "program": "dft", "energy_above_hull_meV_per_atom": 0, "magnetic_order": "none"}, "notes_on_the_results": {"notes": ["HSE06 puts the valence top at Γ, so the holes' masses may differ from these."], "on_the_method": {"known_error": "We have no test on crystals of molecules or on bands as narrow as its holes', whose masses depend strongly on the functional, and whose real carriers often hop as small polarons."}}, "run_times": {"this_property": ["r²SCAN+rVV10 single point with band energies, 6 runs (40 atoms, 18 k-points): from 6 s (bands at 1 k-point) to 34 s (bands at 320 k-points) on 16 vCPUs (AMD EPYC), summing to 2.1 min.", "BoltzTraP2, band interpolation and Boltzmann transport (40 atoms, 11 bands, 383 irreducible k-points): 6 s on 4 vCPUs (Intel Xeon).", "Together these used 34 vCPU-minutes."]}}